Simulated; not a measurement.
{"material": "HfSeS on PtSSe", "family": "stacked monolayers of transition-metal dichalcogenides", "design": {"first": "PtSSe", "second": "HfSeS"}, "what": "The band offsets of one monolayer on another. The barrier for an electron is the second sheet's conduction edge less the first's, and for a hole the first's valence edge less the second's. Where a sheet's two faces are of different elements, the one named last faces the other sheet. A polar sheet's free structure may be given either way up. No sheet's stability was tested. Structures are Cartesian, in Å.", "method": "Each free sheet is relaxed in r²SCAN+rVV10 within its structure type, after a rough relaxation in PBEsol. Its band edges against the vacuum are HSE06's, with r²SCAN's shift by spin–orbit coupling. A slightly strained common cell, relaxed in r²SCAN+rVV10, adds the dipole that joining makes. It stands for a twisted or incommensurate stack, on which the spacing and binding depend. The sheets' mixing of states and screening of each other are left out, as are excitons, and an alloy is one ordered cell. All is in VASP, without spin polarisation.", "check_against_measurements": {"summary": "Five measured barriers for electrons, all between dichalcogenides of Mo, W or Pt, were missed by 0.07 eV on average, and the difference between two that share a sheet by 0.13 eV, against 0.29 for predicting no change. Three are differences of excitons' energies that neglect their binding, so are probably too small (Baranowski 2017, Catanzaro 2023, Zhao 2024), one is converted from a valence offset (Li 2021, with Goryca 2019's gaps), and the only one from tunnelling spectra was missed by 0.26 eV (Zhang 2025). No polar sheet, no sheet of Zr, Hf or Pd, and no gap or binding energy was checked.", "properties": {"barrier for electrons": {"bar": "missed, with only five measured junctions and four independent changes, where it asks for six of each (their error in a change was 0.13 eV, against 0.29 for predicting none)", "least_change_taken_as_resolved": "0.3 eV"}}, "failed": {"barrier for holes": "an error in a change of 1.12 eV, against a bar of 0.35 and 1.07 for predicting no change, mostly through three doubtful measurements among nine"}}, "caution": "Some of these results are doubtful; see the notes after them.", "first": {"name": "PtSSe", "formula": "PtSeS", "structure_type": "octahedra, like CdI₂", "edges_against_the_facing_vacuum_eV": {"r2SCAN": {"valence": -5.9, "conduction": -4.115}, "HSE06": {"valence": -6.179, "conduction": -3.911}, "HSE06_with_spin_orbit_shift": {"valence": -6.042, "conduction": -3.931}}, "edges_in_this_cell's_zone": ["Γ", "0.45 Å⁻¹ from Γ"], "gap_eV": 2.111, "least_direct_gap_eV": 2.29, "vacuum_rise_from_far_to_facing_side_eV": -0.744, "before_relaxing": {"symbols": ["S", "Pt", "Se"], "cell": [[3.4463, 0.0, 0.0], [-1.72315, 2.984583, 0.0], [0.0, 0.0, 16.970596]], "positions": [[-0.0, 1.989722, 7.0], [0.0, 0.0, 8.359818], [1.72315, 0.994861, 9.970596]]}, "relaxed": {"symbols": ["S", "Pt", "Se"], "cell": [[3.606292, 0.0, 0.0], [-1.803146, 3.12314, 0.0], [0.0, 0.0, 16.576884]], "positions": [[-0.0, 2.082093, 7.0], [-0.0, 0.0, 8.224162], [1.803146, 1.041047, 9.576884]]}}, "second": {"name": "HfSeS", "formula": "HfSeS", "structure_type": "octahedra, like CdI₂", "edges_against_the_facing_vacuum_eV": {"r2SCAN": {"valence": -6.076, "conduction": -4.917}, "HSE06": {"valence": -6.325, "conduction": -4.769}, "HSE06_with_spin_orbit_shift": {"valence": -6.178, "conduction": -4.767}}, "edges_in_this_cell's_zone": ["Γ", "M"], "gap_eV": 1.411, "least_direct_gap_eV": 2.289, "vacuum_rise_from_far_to_facing_side_eV": -0.069, "before_relaxing": {"symbols": ["S", "Hf", "Se"], "cell": [[3.6465, 0.0, 0.0], [-1.82325, 3.157962, 0.0], [0.0, 0.0, 17.129279]], "positions": [[-0.0, 2.105308, 7.0], [0.0, 0.0, 8.438812], [1.82325, 1.052654, 10.129279]]}, "relaxed": {"symbols": ["S", "Hf", "Se"], "cell": [[3.689182, 0.0, 0.0], [-1.844591, 3.194925, 0.0], [0.0, 0.0, 16.992775]], "positions": [[-0.0, 2.12995, 7.0], [-0.0, 0.0, 8.385896], [1.844591, 1.064975, 9.992775]]}}, "alignment": "type II, with electrons in HfSeS and holes in PtSSe, 1.31 eV apart", "barriers_from_first_into_second_eV": {"electron": -0.796, "hole": 0.096}, "stack": {"principal_strains": [[0.0116, 0.0116], [-0.0112, -0.0112]], "spacing_A": 3.385, "rigid_binding_meV_per_A2": 14.36, "rise_of_second_sheet_by_the_dipole_eV": 0.04, "before_relaxing": {"symbols": ["S", "Pt", "Se", "S", "Pt", "Se", "S", "Pt", "Se", "S", "Pt", "Se", "S", "Pt", "Se", "S", "Pt", "Se", "S", "Pt", "Se", "S", "Hf", "Se", "S", "Hf", "Se", "S", "Hf", "Se", "S", "Hf", "Se", "S", "Hf", "Se", "S", "Hf", "Se", "S", "Hf", "Se"], "cell": [[9.651627, 0.0, 0.0], [-4.825814, 8.358554, 0.0], [0.0, 0.0, 22.908659]], "positions": [[4.136412, 0.796053, 7.0], [6.204617, 1.194079, 8.224162], [4.825813, 2.786185, 9.576884], [3.44701, 4.378291, 7.0], [5.515216, 4.776317, 8.224162], [4.136411, 6.368422, 9.576884], [0.689402, 1.990132, 7.0], [2.757608, 2.388158, 8.224162], [1.378804, 3.980264, 9.576884], [2.757608, 7.960528, 7.0], [0.0, 0.0, 8.224162], [8.272823, 1.592106, 9.576884], [0.0, 5.57237, 7.0], [2.068206, 5.970396, 8.224162], [0.689402, 7.562502, 9.576884], [6.89402, 3.184211, 7.0], [-0.689402, 3.582238, 8.224162], [-2.068206, 5.174343, 9.576884], [-3.447009, 6.766449, 7.0], [-1.378804, 7.164475, 8.224162], [2.068205, 0.398026, 9.576884], [2.378206, 5.344343, 12.915884], [1.688804, 7.334475, 14.30178], [0.31, 5.74237, 15.908659], [5.135814, 2.956185, 12.915884], [4.446412, 4.946317, 14.30178], [3.067608, 3.354211, 15.908659], [7.893421, 0.568026, 12.915884], [7.204019, 2.558158, 14.30178], [5.825215, 0.966053, 15.908659], [-1.068804, 4.150264, 12.915884], [-1.758206, 6.140396, 14.30178], [6.514617, 4.54829, 15.908659], [1.688804, 1.762106, 12.915884], [0.999402, 3.752238, 14.30178], [-0.379402, 2.160132, 15.908659], [-0.379402, 7.732502, 12.915884], [3.75701, 1.364079, 14.30178], [-2.447608, 8.130528, 15.908659], [5.825216, 6.538422, 12.915884], [0.31, 0.17, 14.30178], [3.75701, 6.936449, 15.908659]]}, "relaxed": {"symbols": ["S", "Pt", "Se", "S", "Pt", "Se", "S", "Pt", "Se", "S", "Pt", "Se", "S", "Pt", "Se", "S", "Pt", "Se", "S", "Pt", "Se", "S", "Hf", "Se", "S", "Hf", "Se", "S", "Hf", "Se", "S", "Hf", "Se", "S", "Hf", "Se", "S", "Hf", "Se", "S", "Hf", "Se"], "cell": [[9.651627, 0.0, 0.0], [-4.825814, 8.358554, 0.0], [0.0, 0.0, 22.947358]], "positions": [[4.137466, 0.795086, 7.001156], [6.205291, 1.193429, 8.20543], [4.822959, 2.785033, 9.525926], [3.445691, 4.377151, 7.000804], [5.515312, 4.777351, 8.206568], [4.133971, 6.368833, 9.538356], [0.688041, 1.99101, 7.0], [2.756287, 2.387813, 8.205976], [1.377005, 3.97904, 9.53761], [2.757198, 7.959299, 7.000255], [0.000246, -0.000385, 8.207247], [8.275167, 1.597023, 9.533562], [0.000692, 5.572927, 7.000364], [2.068553, 5.969982, 8.206593], [0.69445, 7.560815, 9.532831], [6.894279, 3.185945, 7.000955], [-0.689313, 3.582631, 8.206278], [-2.069816, 5.176023, 9.536188], [-3.445753, 6.766512, 7.000776], [-1.378951, 7.164537, 8.20711], [2.069625, 0.394869, 9.537004], [2.379125, 5.346222, 12.914954], [1.689703, 7.333994, 14.325695], [0.309983, 5.741966, 15.94665], [5.138645, 2.957636, 12.930394], [4.445994, 4.946388, 14.325406], [3.066675, 3.354774, 15.94691], [7.892309, 0.563717, 12.920999], [7.204369, 2.558766, 14.326278], [5.824498, 0.965867, 15.946849], [-1.066684, 4.146827, 12.916487], [-1.758166, 6.140872, 14.325059], [6.51476, 4.548677, 15.947226], [1.688074, 1.764213, 12.916328], [0.998869, 3.751956, 14.325301], [-0.379005, 2.160113, 15.94708], [-0.384796, 7.734711, 12.920009], [3.756654, 1.363621, 14.326081], [-2.447946, 8.131432, 15.947358], [5.827516, 6.539244, 12.914588], [0.310215, 0.169854, 14.324649], [3.757082, 6.935318, 15.947246]]}}, "notes_on_the_results": {"warnings": ["One barrier is too near zero for this method to settle the type of alignment."]}, "run_times": ["r²SCAN+rVV10 relaxation of a free sheet in VASP, on 9×9 k-points, 2 runs (3 atoms): 334 to 1,118 s each on 16 vCPUs (AMD EPYC, Intel Xeon).", "r²SCAN and HSE06 bands of a free sheet in VASP, on 18×18 k-points (3 atoms): 274 s on 16 vCPUs (AMD EPYC).", "r²SCAN bands of a free sheet with spin–orbit coupling in VASP, on 36×36 k-points (3 atoms): 374 s on 16 vCPUs (Intel Xeon).", "r²SCAN and HSE06 bands of a free sheet in VASP, on 12×12 k-points (3 atoms): 145 s on 16 vCPUs (Intel Xeon).", "r²SCAN bands of a free sheet with spin–orbit coupling in VASP, on 24×24 k-points (3 atoms): 318 s on 16 vCPUs (Intel Xeon).", "r²SCAN+rVV10 search for the stack's spacing in VASP, on 3×3 k-points (42 atoms): 1,174 s on 16 vCPUs (Intel Xeon).", "r²SCAN+rVV10 relaxation of the stack in VASP, on 3×3 k-points (42 atoms): 908 s on 16 vCPUs (AMD EPYC).", "r²SCAN+rVV10 energy and dipole of the stack in VASP, on 3×3 k-points (42 atoms): 828 s on 16 vCPUs (AMD EPYC).", "r²SCAN+rVV10 energy and dipole of the stack's lower sheet in VASP, on 3×3 k-points (21 atoms): 191 s on 16 vCPUs (AMD EPYC).", "r²SCAN+rVV10 energy and dipole of the stack's upper sheet in VASP, on 3×3 k-points (21 atoms): 625 s on 16 vCPUs (AMD EPYC)."]}